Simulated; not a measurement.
{"formula": "LuNbOs2", "space_group": "P4/mmm", "property": "orbital make-up of the electronic states", "method": {"name": "r²SCAN, with Löwdin's projections of the states", "program": "our DFT code", "known_error": "In our tests on 61 crystals, our DFT code and VASP agreed within 0.05 eV on a centre and 1 point on a share nine times in ten, but another choice of orbitals often changes a share by 10 to 60% of itself, and typically moves a centre by 0.1 eV, or by 0.3 for an early metal's d and 0.7 for a metal's p."}, "notes": ["Our DFT code projects the states on free atoms' orbitals, made orthogonal by Löwdin's method, and our own script averages over energy, so counts and shares are approximate.", "A shell's centre is the mean energy of the middle 80% of its filled states, over all its element's atoms, and its marks are the means around their 10% and 90% points. Its count includes its share of the bonds, so a formally empty shell has one too.", "Energies are from the Fermi level, and states are counted down to −12 eV, or −17 for Lu 5d and Nb 4d. A shell may have gaps between its marks, so its centre is a mean and needn't be a level. Weight in a distant band can pull a mark far out, and the centre too.", "Densities of states are of both spins, and are converged to about 5%, except beside narrow peaks and in dips. Those at the Fermi level are averaged over about 0.1 eV, so beside a steep edge they take in its tail.", "The rest of the states lies in shells that aren't named, such as most elements' outer s, or in no orbital, as between the atoms. Most metals' empty p shells aren't projected on, so their neighbours' counts and shares take in part of that weight.", "The d shell of Lu is wide enough to take in part of the neighbours' states, so its weight in the filled states and at the Fermi level can be too high.", "r²SCAN puts Lu's filled 4f levels too high, so their centre is too shallow.", "These states are calculated without spin–orbit coupling, which would split Lu 4f and Os 5d."], "values": {"filled_shells": {"Lu 5d": {"electrons_per_atom": 2.3, "centre_eV": -2.97, "lower_mark_eV": -5.4, "upper_mark_eV": -1.2}, "Lu 4f": {"electrons_per_atom": 14.0, "centre_eV": -4.16, "lower_mark_eV": -4.3, "upper_mark_eV": -4.0}, "Nb 4d": {"electrons_per_atom": 4.0, "centre_eV": -3.75, "lower_mark_eV": -5.6, "upper_mark_eV": -1.6}, "Os 5d": {"electrons_per_atom": 7.0, "centre_eV": -3.04, "lower_mark_eV": -4.9, "upper_mark_eV": -1.5}}, "states_at_the_fermi_level_per_eV_per_atom": 0.18, "mean_states_per_eV_per_atom_in_ranges_from_the_fermi_level": {"−1.5 to 0 eV": 0.43, "−0.3 to 0 eV": 0.17, "0 to 0.3 eV": 0.2, "0 to 1.5 eV": 0.96}, "shares_at_the_fermi_level_percent": {"Os 5d": 35, "Nb 4d": 28, "Lu 5d": 16, "the rest": 21}, "states_at_the_fermi_level_per_eV_per_atom_of_its_element": {"Lu 5d": 0.11, "Lu 4f": 0.002, "Nb 4d": 0.2, "Os 5d": 0.13}}, "structure": {"cell": {"a": 3.217, "c": 6.638}, "sites": [["Lu", "1a", 0, 0, 0], ["Nb", "1b", 0, 0, 0.5], ["Os", "2h", 0.5, 0.5, 0.2716]], "relaxed_in": "r²SCAN", "starting_structure": "a calculated one from the Alexandria database"}, "ground_state": {"method": "r²SCAN", "program": "our DFT code", "energy_above_hull_meV_per_atom": 0, "magnetic_order": "none"}, "notes_on_the_results": {"notes": ["Within 1.5 eV of the Fermi level the density of states, per eV and atom and averaged over about 0.1 eV, is highest (1.53) at +1.30 eV. Within 1.5 eV of the Fermi level it is lowest (0.15) at −0.05 eV."]}, "run_times": {"this_property": ["Our DFT code, r²SCAN single point with density of states (4 atoms, 726 k-points, 4,000-point k-mesh for the density of states): 42 s on 4 vCPUs (Intel Xeon)."]}}